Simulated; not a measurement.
{"formula": "La2ScTiO6", "space_group": "P2_1/c", "property": "magnetic ground state among collinear orders", "method": {"name": "r²SCAN+U (U = 1.4 eV on Ti)", "program": "dft", "known_error": "On oxides and halides with a U in our tests, it told rightly whether a magnet has a net moment or is an antiferromagnet in 158 of 184, missed measured ordered moments by 0.3 μB on average, and gave an order to 10 of 11 that really have none. Its competing phases and elements may have used one too. Put on one zero, their energies agreed within 0.13 meV per atom in nine of ten, but about one magnetic run in fifty ended in another state."}, "notes": ["The moments are spins alone, and a site's is that within a sphere whose radius is about 0.4 of its atom's shortest bond.", "A U can give moments to a compound with one d electron that really has none, as it does the metal SrVO₃, and VO₂, whose ions really pair."], "caution": "Some of these results are doubtful; see the notes after them.", "structure": {"cell": {"a": 5.665, "b": 5.725, "c": 9.752, "beta": 124.97}, "sites": [["La", "4e", 0.2623, 0.0487, 0.7521], ["Sc", "2a", 0, 0, 0], ["Ti", "2d", 0.5, 0, 0.5], ["O", "4e", 0.162, 0.0199, 0.2539], ["O", "4e", 0.2524, 0.7006, 0.045], ["O", "4e", 0.3456, 0.2062, 0.0509]], "relaxed_in": "r²SCAN+U (U = 1.4 eV on Ti)", "starting_structure": "a calculated one from the Alexandria database"}, "values": {"magnetic_order": "ferromagnetic", "kind_of_order_is_decided_in_this_method": false, "net_moment_μB_per_formula_unit": 1.0, "magnetisation_T": 0.09, "site_moments_μB": {"Ti": 0.66}, "list_of_orders": [{"order": "spins opposed in 1/3 of the Ti–Ti pairs at 5.66 Å, half at 5.69 Å and all at 5.73 Å", "energy_meV_per_magnetic_atom": -0.3}, {"order": "spins opposed in 2/3 of the Ti–Ti pairs at 5.66 Å, half at 5.69 Å and all at 5.73 Å", "energy_meV_per_magnetic_atom": 0.0}, {"order": "parallel spins", "energy_meV_per_magnetic_atom": 0}, {"order": "spins opposed in 1/3 of the Ti–Ti pairs at 5.66 Å, all at 5.69 Å and none at 5.73 Å", "energy_meV_per_magnetic_atom": 0.2}, {"order": "spins opposed in all of the Ti–Ti pairs at 5.66 Å, none at 5.69 Å and none at 5.73 Å", "energy_meV_per_magnetic_atom": 0.5}]}, "ground_state": {"method": "r²SCAN+U", "program": "dft", "energy_above_hull_meV_per_atom": 3}, "notes_on_the_results": {"notes": ["By their coarse meshes of k-points, the list's energies can be several meV off.", "The lowest orders that were compared lie within 1 meV per magnetic atom of each other, so in this method the crystal would order only below about 10 K, if at all, unless other pairs of spins couple more strongly.", "The magnetic order is undecided, since the lowest states are too close to rank with confidence. One of them has opposed spins and no net moment, and the values are for another.", "No state is clearly lower than this one, of those found from nine collinear starts. The list's distances and energies, per Ti, are from rougher runs with fewer k-points, on the structure relaxed from parallel spins. With the full k-points, and relaxed only where that promised a gain, the best other state lies 0.2 meV per Ti lower. That is so slight that parallel spins are shown by convention. The gap depends on the order: in r²SCAN+U and on the same k-points, another state, with opposed spins and no net moment, has a gap that is 0.15 eV wider. The list leaves out further states, from +0.4 up.", "The electrons with a U may settle in several states, and this is the lowest that a search found in this cell."]}}